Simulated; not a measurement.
{"formula": "SnGeF6", "space_group": "Fm-3m", "property": "electric field gradients and quadrupole couplings", "method": {"name": "r²SCAN", "program": "dft", "known_error": "In our tests on 74 crystals, 83 quadrupole couplings of various elements lay typically 10% from the measured ones, and within 25% four times in five, though small ones can be far off."}, "notes": ["The gradients are for atoms at rest. Vzz is the tensor's principal value of largest size.", "Spin–orbit coupling is left out, which can move the gradients at and beside Sn. In our tests it moved some heavy elements' by next to nothing, and Bi's in Bi₂Se₃ by over half.", "The remaining notes are on the crystal's structure and ground state.", "The gap of a halide in r²SCAN is typically 25 to 35% too narrow, by our tests."], "structure": {"cell": {"a": 8.378}, "sites": [["Sn", "4a", 0, 0, 0], ["Ge", "4b", 0.5, 0.5, 0.5], ["F", "24e", 0.2845, 0, 0]], "relaxed_in": "r²SCAN", "starting_structure": "a calculated one, made by putting other elements into a structure from the Materials Project or the Crystallography Open Database and relaxing it with the learned potential PET-OMat"}, "values": {"sites": {"Sn": {"Vzz_1e21_V_per_m2": 0.0}, "Ge": {"Vzz_1e21_V_per_m2": 0.0}, "F": {"Vzz_1e21_V_per_m2": 16.1, "asymmetry": 0.0, "Vzz_axis": "along ⟨100⟩ (towards a neighbouring Ge)"}}}, "ground_state": {"method": "r²SCAN", "program": "dft", "energy_above_hull_meV_per_atom": 51, "magnetic_order": "none"}, "notes_on_the_results": {"notes": ["Among the atoms of F, Vzz lies along 3 different directions.", "By Löwdin's projections, F's p orbital along the axis of Vzz holds 1.72 electrons, and the two across it 1.95 each on average. These counts move charge from anions to cations, so they compare only between sites with like neighbours, and to about 0.03 electron. In our tests such counts followed large changes of a gradient, but not always those of about 10%.", "The remaining notes are on the crystal's structure and ground state.", "The crystal lies 51 meV per atom above another structure of this formula, one from Alexandria in space group C2/c."]}, "run_times": {"this_property": ["r²SCAN single point with electric field gradients (8 atoms, 7×7×7 k-mesh): 4 s on 4 vCPUs (AMD EPYC).", "r²SCAN single point (8 atoms, 7×7×7 k-mesh): 5 s on 4 vCPUs (AMD EPYC).", "Together these used 36 vCPU-seconds."]}}